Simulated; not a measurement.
{"material": "amorphous Sb₅₀S₅₀", "family": "infrared chalcogenide glasses", "design": {"base": "Sb", "second": "S", "second_percent": 50, "third": null, "third_percent": 0, "fourth": null, "fourth_percent": 0}, "nominal_atomic_percent": {"S": 50.0, "Sb": 50.0}, "method": "One cell of this glass, which learned potentials quenched from the melt and DFT then relaxed. One cell's values scatter about the glass's. The melts were cooled under a load, which was chosen to bring six trial glasses near their measured densities. So fast a quench leaves more disorder than a real glass has, and the composition may really crystallise or unmix. VASP then calculated the cells in r²SCAN+rVV10 at one k-point, without spin. A cell counts as relaxed if no force is over 0.15 eV/Å. A learned potential proposes how the ions follow a strain or a field, and directions in which it slides are pinned. That can leave one cell's modulus a fifth too high. The moduli are Voigt's averages, an upper bound. Neighbours are counted within 0.4 Å of the sum of their covalent radii but not across four-membered rings, and their means are over the atoms. The mean bond length averages each kind of bond's median. The formation energy is from the elements' crystals and molecules, whose runs had their own cutoff and k-meshes, with no correction. The electrons' responses are plain r²SCAN's. The spectrum is of independent electrons on a finer mesh, with the empty bands raised by HSE06's shift. Tauc's line is fitted where α is 100,000 to 400,000 per cm. The index is at 1550 nm, from that spectrum alone. The index leaves out the defects' absorption, below the Tauc gap or under 0.25 eV in r²SCAN. A nearly gapless cell's index can be a fifth from the others'.", "check_against_measurements": {"summary": "Against measurements on chalcogenide films and glasses, this method's mean error, and its root-mean-square error in a change, were: density 3% low and 4% (32 cases, and 1 with no value); Young's modulus 14% low and 20% (32 cases); index 7% high and 11% (18 cases); dielectric constant κ 4% high and 24% (8 cases, and 2 with no value); Tauc gap 22% low and 29% (27 cases). Over amorphous materials of all sorts, they were 1% high and 2% for 50 bond lengths, and 1% high and 13% for 53 coordination numbers. Between like materials the Tauc gap did no better than predicting no change. There were too few cases to judge dielectric constant κ. No formation energy or thermal conductivity was compared.", "properties": {"density": {"bar": "met", "least_change_taken_as_resolved": "10%"}, "Young's modulus": {"bar": "missed, with an error in a change of 20%, against a bar of 13% and 44% for predicting no change", "least_change_taken_as_resolved": "22%"}, "refractive index": {"bar": "missed, with an error in a change of 11%, against a bar of 3.5% and 22% for predicting no change", "least_change_taken_as_resolved": "13%"}, "mean bond length": {"bar": "missed, with an error in a change of 2.7% among films, against a bar of 2% and 22% for predicting no change", "least_change_taken_as_resolved": "4%"}, "mean coordination number": {"bar": "missed, with an error in a change of 13% (15% among films), against a bar of 10% and 69% for predicting no change", "least_change_taken_as_resolved": "17%"}}, "failed": {"Tauc gap, between like materials": "an error in a change of 29%, against a bar of 9% and 24% for predicting no change"}}, "atoms_in_the_cell": {"S": 50, "Sb": 50}, "density_g_per_cm3": 4.453, "youngs_modulus_gpa": 22.105, "mean_coordination": 2.58, "mean_bond_length_angstrom": 2.576, "formation_energy_ev_per_atom": -0.14, "bulk_modulus_gpa": 17.237, "shear_modulus_gpa": 8.593, "failures": [], "structure_from_the_learned_potential": {"cubic_cell_side_angstrom": 14.15, "positions_angstrom": {"S": [[10.131, 3.739, 4.251], [6.651, 3.776, 3.897], [1.679, 12.25, 13.64], [2.072, 8.591, 12.142], [9.175, 8.574, 0.354], [7.828, 2.194, 6.941], [11.465, 6.097, 13.719], [4.386, 3.562, 14.026], [5.862, 7.264, 6.08], [11.737, 3.075, 11.46], [11.171, 2.585, 1.059], [12.365, 0.251, 13.524], [7.319, 11.555, 1.805], [8.393, 1.984, 10.311], [10.727, 10.133, 9.147], [10.505, 11.748, 5.802], [14.035, 9.934, 9.682], [4.64, 9.839, 13.988], [3.622, 11.265, 2.363], [10.76, 1.108, 6.974], [3.351, 2.403, 3.148], [2.002, 2.578, 6.487], [8.883, 5.347, 11.035], [4.488, 6.252, 2.314], [13.537, 13.671, 5.319], [0.263, 3.784, 14.105], [0.015, 2.143, 3.119], [2.961, 5.079, 10.995], [7.29, 10.394, 7.727], [14.03, 0.974, 8.69], [4.695, 1.471, 11.306], [3.255, 8.698, 8.814], [10.096, 11.625, 13.354], [0.104, 7.139, 1.328], [10.841, 13.571, 10.424], [7.479, 13.525, 12.472], [7.891, 8.852, 11.014], [5.374, 6.841, 12.905], [4.962, 3.934, 8.316], [8.841, 7.061, 8.089], [3.709, 11.201, 6.319], [8.442, 5.102, 1.195], [12.998, 3.791, 6.158], [6.021, 0.942, 1.487], [12.051, 5.977, 9.03], [4.592, 12.125, 11.064], [1.563, 6.161, 6.856], [8.546, 9.209, 4.396], [4.666, 0.374, 7.672], [8.875, 0.138, 3.768]], "Sb": [[8.673, 0.002, 7.619], [12.159, 0.789, 3.7], [11.584, 7.281, 2.891], [3.273, 5.624, 13.44], [14.084, 10.573, 7.248], [8.244, 4.949, 5.362], [13.001, 3.972, 1.979], [11.363, 9.595, 13.957], [10.043, 7.516, 10.239], [1.02, 5.929, 4.429], [12.478, 7.873, 5.555], [5.34, 5.25, 10.414], [3.445, 2.118, 8.868], [8.204, 12.489, 5.259], [0.545, 4.12, 7.849], [2.372, 9.164, 6.539], [6.161, 3.182, 12.366], [6.049, 9.276, 4.641], [6.569, 8.068, 8.358], [2.075, 12.729, 7.394], [0.77, 0.043, 10.822], [4.075, 12.237, 14.142], [2.186, 11.735, 10.099], [12.819, 13.072, 1.432], [1.256, 7.833, 9.949], [4.512, 8.91, 11.743], [13.918, 6.043, 13.31], [1.734, 9.203, 1.508], [6.268, 7.946, 2.05], [12.669, 12.651, 11.828], [1.244, 0.048, 1.097], [0.17, 10.367, 3.611], [8.145, 13.817, 1.446], [7.891, 10.564, 13.711], [9.981, 9.435, 6.605], [8.559, 10.935, 9.852], [10.195, 4.044, 13.267], [11.54, 10.158, 2.628], [5.68, 2.1, 5.831], [11.333, 5.521, 6.738], [3.102, 7.814, 3.652], [4.769, 0.439, 3.545], [12.423, 13.566, 7.567], [8.67, 6.839, 3.194], [10.204, 3.734, 9.665], [3.348, 4.057, 4.984], [8.683, 3.011, 2.404], [1.997, 12.743, 3.5], [6.191, 13.862, 10.363], [9.567, 0.782, 12.086]]}}, "structure_relaxed_by_dft": {"cubic_cell_side_angstrom": 14.208, "positions_angstrom": {"S": [[10.155, 3.738, 4.225], [6.704, 3.752, 3.883], [1.696, 12.393, 13.649], [2.095, 8.564, 12.057], [9.352, 8.563, 0.238], [7.833, 2.23, 7.084], [11.522, 6.02, 13.86], [4.494, 3.594, 14.145], [5.914, 7.289, 6.112], [11.679, 3.024, 11.525], [11.245, 2.58, 1.088], [12.504, 0.311, 13.507], [7.433, 11.505, 1.91], [8.35, 1.94, 10.422], [10.633, 10.131, 9.343], [10.455, 11.796, 5.945], [14.029, 9.894, 9.574], [4.719, 9.891, 13.936], [3.685, 11.304, 2.288], [10.845, 1.18, 6.838], [3.355, 2.224, 3.365], [2.048, 2.71, 6.546], [8.838, 5.346, 11.244], [4.685, 6.226, 2.254], [13.574, 13.646, 5.212], [0.338, 3.861, 14.172], [0.006, 2.24, 3.153], [3.032, 5.027, 11.098], [7.061, 10.458, 7.942], [14.102, 1.074, 8.613], [4.686, 1.459, 11.36], [3.248, 8.821, 8.691], [10.252, 11.775, 13.655], [14.061, 7.42, 0.943], [10.807, 13.606, 10.469], [7.444, 13.59, 12.592], [7.796, 8.819, 11.115], [5.43, 6.859, 12.939], [4.963, 3.98, 8.388], [8.773, 7.011, 8.24], [3.782, 11.335, 6.355], [8.521, 5.188, 1.219], [13.053, 3.951, 6.117], [6.043, 0.827, 1.706], [11.993, 5.862, 9.19], [4.531, 12.18, 11.076], [1.541, 6.307, 6.568], [8.618, 9.212, 4.442], [4.679, 0.419, 7.746], [8.991, 0.09, 3.793]], "Sb": [[8.829, 0.041, 7.633], [12.238, 0.793, 3.61], [11.727, 7.332, 3.23], [3.348, 5.642, 13.518], [14.138, 10.729, 7.225], [8.281, 4.925, 5.359], [13.042, 4.043, 1.941], [11.547, 9.669, 14.066], [9.96, 7.552, 10.384], [1.165, 5.748, 4.159], [12.316, 8.072, 5.92], [5.426, 5.241, 10.527], [3.422, 2.202, 8.935], [8.186, 12.584, 5.329], [0.575, 4.344, 7.756], [2.367, 9.324, 6.415], [6.205, 3.121, 12.45], [6.137, 9.284, 4.672], [6.505, 8.068, 8.453], [2.077, 12.849, 7.361], [0.714, 0.148, 10.772], [4.104, 12.288, 14.14], [2.171, 11.904, 10.099], [12.964, 13.166, 1.329], [1.29, 7.889, 9.816], [4.535, 8.91, 11.719], [13.896, 5.982, 13.148], [1.743, 9.112, 1.291], [6.418, 7.971, 2.058], [12.705, 12.743, 11.817], [1.351, 0.082, 1.096], [0.283, 10.246, 3.526], [8.171, 13.784, 1.514], [8.074, 10.61, 13.829], [9.846, 9.487, 6.764], [8.448, 10.942, 9.998], [10.183, 4.004, 13.374], [11.706, 10.18, 2.701], [5.69, 2.005, 5.994], [11.301, 5.554, 6.866], [3.138, 7.756, 3.446], [4.815, 0.27, 3.759], [12.5, 13.697, 7.498], [8.789, 6.874, 3.244], [10.143, 3.8, 9.775], [3.492, 4.104, 5.021], [8.669, 3.035, 2.399], [1.997, 12.683, 3.442], [6.214, 13.92, 10.447], [9.579, 0.739, 12.171]]}}, "run_times": ["melt and quench on a learned NEP in LAMMPS, and an anneal on PET-MAD-S 1.6, 6 runs (100 atoms): 814 to 1,102 s each on 4 vCPUs (AMD EPYC, Intel Xeon).", "r²SCAN+rVV10 relaxation in VASP, 6 runs (100 atoms): 351 to 1,582 s each on 16 vCPUs (AMD EPYC, Intel Xeon).", "r²SCAN response to a field in VASP, 2 runs (100 atoms): 2,236 to 2,922 s each on 16 vCPUs (AMD EPYC, Intel Xeon).", "r²SCAN+rVV10 force constants in VASP (100 atoms): 674 s on 16 vCPUs (AMD EPYC).", "r²SCAN+rVV10 elastic constants in VASP, 6 runs (100 atoms): 563 to 1,477 s each on 16 vCPUs (AMD EPYC, Intel Xeon).", "HSE06 levels in VASP, 4 runs (100 atoms): 160 to 279 s each on 16 vCPUs (AMD EPYC, Intel Xeon).", "r²SCAN optical spectrum in VASP, 4 runs (100 atoms): 422 to 611 s each on 16 vCPUs (AMD EPYC, Intel Xeon).", "r²SCAN response to a field in VASP, with no result, 2 runs: 4,004 to 4,730 s each on 16 vCPUs (AMD EPYC)."]}